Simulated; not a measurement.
{"formula": "MnSn3Te4", "space_group": "Cmmm", "property": "magnetic ground state among collinear orders", "method": {"name": "r²SCAN+rVV10", "program": "dft", "known_error": "On metals of V to Ni other than oxides and halides in our tests, it told rightly whether a magnet has a net moment or is an antiferromagnet in 82 of 96, made strong magnets' net moments 14% too large on average, and gave moments to 13 of 22 that have no magnetic order."}, "notes": ["The moments are spins alone, and a site's is that within a sphere whose radius is about 0.4 of its atom's shortest bond.", "The values with spin–orbit coupling rest on a further run, with no atom moved and the spins started along c. All the others leave it out.", "r²SCAN+rVV10 can give a metal moments that are too large, or that the real one lacks, and can choose the wrong order."], "caution": "Some of these results are doubtful; see the notes after them.", "structure": {"cell": {"a": 8.782, "b": 12.382, "c": 4.391}, "sites": [["Mn", "2a", 0, 0, 0], ["Sn", "2b", 0.5, 0, 0], ["Sn", "4f", 0.25, 0.25, 0.5], ["Te", "4h", 0.2315, 0, 0.5], ["Te", "4i", 0, 0.2392, 0]], "relaxed_in": "r²SCAN+rVV10", "starting_structure": "a calculated one from the Alexandria database"}, "values": {"magnetic_order": "antiferromagnetic", "kind_of_order_is_decided_in_this_method": true, "net_moment_μB_per_formula_unit": 0.0, "site_moments_μB": {"Mn": [4.48, -4.48]}, "with_spin_orbit": {"sizes_of_spin_moments_μB": {"Mn": 4.48}}, "without_it_on_the_same_k_points": {"sizes_of_spin_moments_μB": {"Mn": 4.48}}, "list_of_orders": [{"order": "the ground state's order (spins opposed in all of the Mn–Mn pairs at 4.39 Å and half at 7.60 Å)", "energy_meV_per_magnetic_atom": -10.3}, {"order": "spins opposed in none of the Mn–Mn pairs at 4.39 Å and half at 7.60 Å", "energy_meV_per_magnetic_atom": -8.3}, {"order": "parallel spins", "energy_meV_per_magnetic_atom": 0}, {"order": "spins opposed in none of the Mn–Mn pairs at 4.39 Å and all at 7.60 Å", "energy_meV_per_magnetic_atom": 0.2}]}, "ground_state": {"method": "r²SCAN+rVV10", "program": "dft", "energy_above_hull_meV_per_atom": 34}, "notes_on_the_results": {"notes": ["By their coarse meshes of k-points, the list's energies can be several meV off.", "Spins are opposed in all of the Mn–Mn pairs at 4.39 Å. The spins form alternating (111) layers, 3.7 Å apart.", "This is the lowest state found from six collinear starts. The list's distances and energies, per Mn, are from rougher runs with fewer k-points, on the structure relaxed from parallel spins. With the two compared states relaxed and with the full k-points, this state lies 11.5 meV per Mn below parallel spins. The list leaves out further states, from +0.7 up.", "The ground state's bands, in r²SCAN+rVV10, touch or overlap only slightly, and that functional can close a real gap."]}}